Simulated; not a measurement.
{"formula": "TiTa(PO4)3", "space_group": "R3c", "property": "Seebeck coefficient against doping and temperature", "of": {"carriers": "holes"}, "method": {"name": "Boltzmann equation at a constant relaxation time, on r²SCAN's bands with spin–orbit coupling", "program": "The DFT code and BoltzTraP2 26.3.1", "known_error": "In our only tests with gaps over 1 eV in r²SCAN, on three oxides and TiCoSb, whose gaps reach 2.2 eV, it fell short of all 14 measured coefficients, typically by a third."}, "notes": ["BoltzTraP2 interpolated the bands from 16 k-points that symmetry leaves distinct, and misses further points near the edges by about 3 meV.", "Each mass is that of one parabolic band with as many holes and the same conductivity or Seebeck coefficient.", "The values without an axis are for grains of all orientations side by side.", "While one sign of carrier conducts, the coefficient depends on how the relaxation time changes with energy, and not on its length. The second set of values has scattering in proportion to the density of states, which in doped crystals missed measurements by more, nearly always falling short, and sometimes had the wrong sign.", "Doping only moves the Fermi level in the static crystal's bands, which is crude at 10²¹ per cm³. Phonon drag and polarons are left out, and whether the crystal can be so doped or so heated isn't calculated.", "The remaining notes are on the crystal's structure and ground state.", "In a wide-gap oxide of Ti, V, Nb, Ta, Mo or W, the gap in r²SCAN is typically 0 to 15% below the measured edge of absorption, by our tests."], "caution": "Some of these results are doubtful; see the notes after them.", "values": {"net_doping_per_cm3": [1e+18, 1e+19, 1e+20, 1e+21], "seebeck_coefficient_microvolt_per_K": {"300 K": [717, 519, 324, 140], "600 K": [785, 587, 389, 192], "900 K": [822, 624, 425, 228]}, "seebeck_coefficient_with_scattering_by_density_of_states_microvolt_per_K": {"300 K": [599, 402, 214, 89], "600 K": [732, 534, 338, 157], "900 K": [788, 590, 392, 200]}, "seebeck_coefficient_by_axis_microvolt_per_K": {"a": {"300 K": [705, 507, 313, 135], "600 K": [780, 581, 383, 187], "900 K": [818, 620, 421, 224]}, "c": {"300 K": [743, 545, 347, 149], "600 K": [795, 596, 398, 199], "900 K": [828, 630, 432, 233]}}, "conductivity_over_relaxation_time_1e18_per_ohm_m_s": {"300 K": [0.005, 0.049, 0.48, 4.0], "600 K": [0.003, 0.03, 0.3, 2.7], "900 K": [0.0022, 0.022, 0.22, 2.0]}, "conductivity_over_relaxation_time_by_axis_1e18_per_ohm_m_s": {"a": {"300 K": [0.005, 0.05, 0.48, 3.8], "600 K": [0.0029, 0.029, 0.28, 2.5], "900 K": [0.0021, 0.021, 0.2, 1.9]}, "c": {"300 K": [0.0048, 0.048, 0.47, 4.4], "600 K": [0.0033, 0.033, 0.33, 3.0], "900 K": [0.0025, 0.025, 0.25, 2.3]}}, "fermi_level_below_the_valence_band_top_eV": {"300 K": [-0.15, -0.09, -0.02, 0.05], "600 K": [-0.36, -0.25, -0.13, 0.0], "900 K": [-0.6, -0.42, -0.24, -0.05]}, "conductivity_mass_in_electron_masses": {"300 K": [5.7, 5.7, 5.9, 7.1], "600 K": [9.3, 9.3, 9.4, 11], "900 K": [13, 13, 13, 14]}, "seebeck_mass_in_electron_masses": {"300 K": [5.6, 5.7, 5.7, 5.5], "600 K": [4.8, 4.8, 4.8, 4.5], "900 K": [4.2, 4.2, 4.2, 4.1]}, "highest_power_factor_over_relaxation_time_1e10_W_per_m_K2_s": {"300 K": 8.4, "600 K": 9.8, "900 K": 11}, "doping_at_that_power_factor_per_cm3": {"300 K": 6e+20, "600 K": 1e+21, "900 K": 1e+21}, "seebeck_coefficient_at_that_power_factor_microvolt_per_K": {"300 K": 177, "600 K": 195, "900 K": 228}, "gap_of_these_bands_eV": 3.45}, "structure": {"cell": {"a": 8.615, "c": 22.071}, "sites": [["Ti", "6a", 0, 0, 0.002], ["Ta", "6a", 0, 0, 0.2195], ["P", "18b", 0.0071, 0.2853, 0.1095], ["O", "18b", 0.0341, 0.1984, 0.054], ["O", "18b", 0.0286, 0.2011, 0.7679], ["O", "18b", 0.1656, 0.4698, 0.8327], ["O", "18b", 0.1692, 0.4693, 0.1195]], "relaxed_in": "r²SCAN", "starting_structure": "a calculated one from the Materials Project"}, "ground_state": {"method": "r²SCAN", "program": "dft", "energy_above_hull_meV_per_atom": 0, "magnetic_order": "none"}, "notes_on_the_results": {"notes": ["The holes are so heavy that they may hop rather than move in bands, which the calculation assumes.", "The bands have a gap of 3.45 eV, against a gap of 3.45 eV without spin–orbit coupling.", "Within 0.3 eV of their top, the valence bands have maxima at Γ (one valley), at Γ (one valley, 0.06 eV lower), at Γ (one valley, 0.08 eV lower) and at a point near k = (0, 0, 1.05) (2 valleys, 0.25 eV lower). Here k is in the reciprocal axes of the conventional cell. Valleys with a barrier of under 15 meV between them count as one.", "The highest power factor is sought among the dopings of 10¹⁷ to 10²¹ per cm³ that give the coefficient the carriers' own sign, and leave the Fermi level within 0.5 eV of the gap. At 900 K it is still rising at one of those limits."]}, "run_times": {"this_property": ["r²SCAN+SOC single point with band energies, 2 runs (34 atoms, 25 k-points): 27 s (bands at 24 k-points) and 58 s (bands at 16 k-points) on 16 vCPUs.", "BoltzTraP2, band interpolation and Boltzmann transport (34 atoms, 46 bands, 16 irreducible k-points): 8 s on 4 vCPUs (AMD EPYC).", "BoltzTraP2, band interpolation and search for valleys (34 atoms, 46 bands, 16 irreducible k-points): 3 s on 4 vCPUs (AMD EPYC).", "Together these used 23 vCPU-minutes."]}}